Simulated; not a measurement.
{"step": "CoCl2* + SiH3* → CoCl* + SiH3Cl*", "face": "CoSi₂(111)", "about": "Part of a network of reactions for the thermal atomic layer deposition of CoSi2 on itself. The slab was cut from the crystal at rev-vdW-DF2's lattice (a = 5.349 Å), and is 10.7 Å thick, with its lowest 50% of atoms held and Si outermost. In rev-vdW-DF2 it had the lowest surface energy of 18 endings of 9 low-index faces that aren't polar, each in its smallest cell, at chemical potentials midway between those of the film's equilibria with its two neighbouring solids. In rev-vdW-DF2's tests of this slab with Cl, CO and an adatom, a finer k-mesh than the energies' moved an energy of adsorption by up to 0.02 eV (1.6%), a wider cell (where the site was the same) by 0.01 eV (1.2%), and more held layers by 0.09 eV (7.5%), where the percentages are of those energies' mean size.", "method": "Plane-wave PAW DFT in our DFT code. rev-vdW-DF2 made the structures and vibrations, from starts that learned potentials proposed, and r²SCAN+rVV10, optB88-vdW and RPBE are single points on those structures. optB88-vdW is close kin to rev-vdW-DF2, so their agreement shows little, and RPBE has no dispersion, so it binds large fragments too weakly. A star marks what is adsorbed. Each fragment is alone in its cell on a clean face, where a film that grows is crowded and rough. Energies are electronic, with no zero-point energy unless they say so. The slab is Co36Si72, with its lowest 54 atoms held, in a cell of 1.12 nm² by 27.5 Å, with a dipole correction. Its k-mesh is 2×2 shifted for structures and 3×3 shifted for energies, which are extrapolated from a Gaussian smearing of 0.2 eV. Each energy had a search for lower electronic states. rev-vdW-DF2's also tested for a magnet, and the other methods have spin only where it found one. Wavenumbers are with the slab held still, so by the reduced mass the stretch of a bond to one of its atoms is too low, by up to about half where that atom is much the lighter. Reactants and products are each at their lowest found, and apart, from runs that aren't among those timed here. For a metal complex that any cycle doses, a whole silane, H2, O2, O3 and N2O, that is only among the forms in which it lands from the gas. Atoms count as bonded within 1.22 times the sum of their covalent radii plus 0.1 Å, and hollows of different stacking aren't told apart.", "search": "The learned potential PET-MAD began 18 scans and 40 guesses with the bonds half made, and refined the lowest, which it also tried at 24 other places. Another learned potential climbed from 32 copies of the lowest tops. DFT tried 1 of the lowest paths, and a lower one may exist. Moves between sites and conformers are taken to be faster than the step. One calculator jumped between all these structures, which is the likely cause of any warning on its trajectory's energy.", "known_errors": ["Against 15 barriers of small molecules on Ru, Rh, Ir and NiAl, derived from measurements (three are those of functionals that match molecular beams, one of them RPBE), the mean absolute error was 0.41 eV (46% of the mean size) in rev-vdW-DF2, 0.50 (55%) in r²SCAN+rVV10, 0.35 (39%) in optB88-vdW and 0.16 (18%) in RPBE. On average rev-vdW-DF2 put the 7 from the gas 0.56 eV (77%) too low, the 5 splittings on the surface 0.29 eV (31%) too low and the 3 recombinations 0.28 eV (22%) too high. In rev-vdW-DF2, 29 differences between them of over 0.2 eV (0.87 on average) were 58% off, and 86% had the right sign. So rev-vdW-DF2 missed our pass mark (0.2 eV and 25%, with differences under 50% off and 85% right in sign). RPBE met it. Trends between faces are barely tested. No measured case had a halogen, a precursor or a large ligand, or was on Mo or a silicide.", "In all 26 whole reactions that were checked against tabulated enthalpies (of metal halides, carbonyls and RuO₄), all four methods put the way from the gaseous precursor to the film too far uphill, by a mean 1.6 to 1.9 eV a molecule (47% to 57% of the mean size). Their spread doesn't show this error, and how it's shared among the steps is unknown.", "A random 162 steps were searched again on PET-MAD alone, about three times as hard and from another seed. In rev-vdW-DF2 its top was over 0.1 eV lower (about 14% of a typical barrier) in 24, and that much higher in 11. Only 10 of the lower ones were converged saddles that lead to the products, and those were at most 0.5 eV lower.", "As a test of the program alone, VASP made r²SCAN+rVV10 single points on the same structures for 1099 steps of smaller fragments without spin. Its barriers differed from our DFT code's by a mean 0.004 eV (0.6% of their mean size), and by at most 0.03."], "outcome": "On the lowest proposed path DFT couldn't converge this step's saddle, so the barrier is only an estimate, which may be too high or too low. The top is no stationary point: DFT relaxed it with its reacting coordinates held where PET-MAD's path was highest, and with springs on any other bond within the adsorbate that was about to part. ", "reaction_energy_eV": {"rev-vdW-DF2": 0.72, "r²SCAN+rVV10": 0.96, "optB88-vdW": 0.57, "RPBE": 0.41, "range": "0.55 eV, 83% of their mean size (0.39 eV without RPBE)", "signs": "agree"}, "in_rev-vdW-DF2": {"apart": {"CoCl2*": "Co to 3 Co and 4 Si; Cl to 1 Si (×2)", "SiH3*": "Si to 1 Co and 3 Si", "CoCl*": "Co to 3 Co and 4 Si; Cl to 1 Si", "SiH3Cl*": "no bond to the slab"}, "at_the_top": {"bonds_to_the_slab_Å": {"Co1–Si(s)": [2.31, 2.34, 2.34, 2.35], "Co1–Co(s)": [2.58, 2.58, 2.65], "Cl2–Si(s)": [2.45], "Cl3–Si(s)": [2.29], "Si4–Co(s)": [2.31], "Si4–Si(s)": [2.54, 2.76], "H5–Si(s)": [1.57]}, "own_bonds_Å": {"Co1–Cl3": 2.27, "Cl2–Si4": 2.4, "Si4–H5": 1.78, "Si4–H6": 1.49, "Si4–H7": 1.49}, "bader_charge_e": -1.23, "bader_charges_e": {"Co1": 0.05, "Cl2": -0.64, "Cl3": -0.59, "Si4": 1.86, "H5": -0.69, "H6": -0.62, "H7": -0.61}, "work_function_eV": {"clean": 5.15, "with_it": 5.13}, "d_band_centre_of_the_bonded_atoms_when_clean_eV": -1.26, "moment_of_the_cell_μB": 0.38, "largest_move_of_a_slab_atom_Å": 0.2, "wavenumbers_cm-1": "90i 63 77 119 143 154 160 183 191 251 286 295 458 497 681 808 865 1095 1685 2119 2150", "structure_Å": "Co1 0.00 0.00 0.79; Cl2 2.23 0.69 2.45; Cl3 -0.31 -1.70 2.27; Si4 3.34 2.69 1.74; H5 3.87 4.39 1.58; H6 2.11 3.41 2.17; H7 4.42 2.62 2.78; Si(s) 0.01 0.01 -1.55; Co(s) -1.85 -1.03 -0.67; Co(s) 1.87 -1.10 -0.73; Co(s) 0.03 2.15 -0.64; Si(s) 0.03 -2.24 0.08; Si(s) -1.93 1.17 0.16; Si(s) 1.92 1.04 0.05; Co(s) 3.74 2.22 -0.49; Si(s) 3.83 4.49 0.01"}}, "notes": ["SiH3Cl* is taken as it lands from the gas, with no full bond from its Si to the slab. A form with one may be much lower, and may be the one in which it lands on another face.", "Past the top further bonds part, to give CoCl* + SiH2Cl* + H*, so the path doesn't end at the equation's products, and any backward rate follows only from detailed balance.", "In rev-vdW-DF2, r²SCAN+rVV10 the top lies below the reactants or the products, so the barrier is only the rise to the higher of those."], "run_times": ["a search for a fragment's poses with the learned potential PET-MAD (111 atoms): 1,272 s on 16 vCPUs (AMD EPYC).", "a search for a step's saddles with the learned potential PET-MAD (115 atoms): 2,525 s on 16 vCPUs (AMD EPYC).", "rev-vdW-DF2 search for a saddle and its ends in our DFT code, with the learned potential PET-MAD choosing the steps (115 atoms): 6,171 s on 16 vCPUs (AMD EPYC).", "rev-vdW-DF2 relaxation of a slab in our DFT code (108 atoms): 32 s on 16 vCPUs (AMD EPYC).", "rev-vdW-DF2 single point on a slab in our DFT code, with a search for lower electronic states, 2 runs (108 atoms): 19 to 245 s each on 16 vCPUs (AMD EPYC).", "r²SCAN+rVV10 single point on a slab in our DFT code, with a search for lower electronic states (108 atoms): 115 s on 16 vCPUs (AMD EPYC).", "optB88-vdW single point on a slab in our DFT code, with a search for lower electronic states (108 atoms): 45 s on 16 vCPUs (AMD EPYC).", "RPBE single point on a slab in our DFT code, with a search for lower electronic states (108 atoms): 34 s on 16 vCPUs (AMD EPYC).", "searches for saddles and their ends with a learned potential, and not DFT (115 atoms): 27 s on one shared H100.", "rev-vdW-DF2 single point on a slab in our DFT code, with a search for lower electronic states (115 atoms): 395 s on 32 vCPUs (AMD EPYC).", "r²SCAN+rVV10 single point on a slab in our DFT code, with a search for lower electronic states (115 atoms): 281 s on 32 vCPUs (AMD EPYC).", "optB88-vdW single point on a slab in our DFT code, with a search for lower electronic states (115 atoms): 361 s on 32 vCPUs (AMD EPYC).", "RPBE single point on a slab in our DFT code, with a search for lower electronic states (115 atoms): 261 s on 32 vCPUs (AMD EPYC).", "rev-vdW-DF2 force constants of an adsorbate by finite differences in our DFT code, 2 runs (115 atoms): 825 to 1,083 s each on 16 vCPUs (AMD EPYC)."]}